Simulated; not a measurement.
{"title": "Co-reactant's ligand exchange, on α-cristobalite SiO₂(101) with 4.9 single silanols per nm²: first SbCl₃ binds at O–H and loses Cl as HCl; and in this step H₂O replaces the grafted group's Cl with OH, releasing HCl, helped by one H₂O from the gas, which passes the proton on", "sort": "co-reactant's ligand exchange", "process": "Steps of this sort occur in a co-reactant's half-cycle of atomic layer deposition. These molecules and this surface are one of many combinations that were calculated for comparison, and need not be a working process.", "equation": "O–SbCl₂* + H₂O + H₂O → O–SbCl(OH)* + HCl + H₂O", "notation": "A star marks what is bound to the surface. The atoms before a grafted atom count the surface's hydrogens that its ligands have taken, and it may be bonded to more. Energies from the gas include the helping molecule's own adsorption.", "surface": "α-cristobalite SiO₂(101) with 4.9 single silanols per nm², carrying the product of O–H* + SbCl₃ → O–SbCl₂* + HCl. Its Sb atom is bonded to one O of the face's own", "molecules": ["SbCl₃, antimony trichloride", "H₂O, water", "HCl, hydrogen chloride"], "series": [{"series": "on α-cristobalite SiO₂(101) with 4.9 single silanols per nm²: first MCl₃ binds at O–H and loses Cl as HCl; and in this step H₂O replaces the grafted group's Cl with OH, releasing HCl, helped by one H₂O from the gas, which passes the proton on", "what_changes": "the central atom M", "here": "Sb"}, {"series": "on α-cristobalite SiO₂(101) with 4.9 single silanols per nm²: first SbL₃ binds at O–H and loses L as HL; and in this step H₂O replaces the grafted group's L with OH, releasing HL, helped by one H₂O from the gas, which passes the proton on", "what_changes": "the ligand L", "here": "Cl"}, {"series": "on α-cristobalite SiO₂(101) with 4.9 single silanols per nm²: first SbCl₃ binds at O–H and loses Cl as HCl; and in this step H₂O replaces the grafted group's Cl with OH, releasing HCl, with or without a helper, whose own adsorption counts in energies from the gas", "what_changes": "the helping molecule", "here": "one H₂O from the gas, which passes the proton on"}], "method": {"slab": "The slab was cut from the bulk crystal, with two sheets of tetrahedra. Its lowest layers are held at the bulk's places, and their cut bonds are capped with H. Its top was annealed with the learned potential PET-MAD-S 1.6, and r²SCAN+rVV10 then chose among several forms. The cell has r²SCAN+rVV10's own lattice constants. For this record DFT relaxed all but the 40 held atoms of the slab's 114 (Si₃₂SbH₁₅O₆₄Cl₂), in a periodic cell of 12.86 by 12.86 Å at 99° (1.63 nm²) that is 25 Å high.", "dft": "Plane-wave PAW DFT in our DFT code, with a cutoff of 540 eV (around which the plane waves fade out), the Γ point alone, Gaussian smearing of 0.01 eV and a dipole correction. Each gas is one molecule in a box, at the same cutoff. Structures were converged on r²SCAN+rVV10's own forces, to 0.03 eV/Å unless a doubt says otherwise, by our optimiser, in which a learned potential only chooses the next point. Each energy is then a single point with a search for lower electronic states, magnetic ones included. The values in HSE06-D3(BJ), rev-vdW-DF2, RPBE and ωB97M-V are such single points on r²SCAN+rVV10's structures, and not those methods' own minima or saddles. RPBE has no dispersion term, so can put a state that dispersion binds, as it does a large adsorbed molecule, far too high.", "search": "Paths were searched with the potential PET-MAD (PET-MAD-S 1.6, learned from r²SCAN without spin), with D3(BJ) added. From 2 choices of reacting atoms it relaxed 224 poses with the bonds half made, tried to climb from 38 of them to saddles, and drove the bonds from 20 other starts, and found 12 paths, repeats included. A second learned potential made 174 further searches for saddles and relaxed 200 poses of the adsorbed gas. The path that is given began as the second potential's proposal. 5 of the lowest paths were then tried in DFT. The record gives one that runs downhill from the gas if there is one, and otherwise the lowest, preferring those without side reactions. Each saddle has a negative curvature in DFT, and was followed down on both sides. A lower path, or another reaction altogether, may exist. Any barrier between the gas and the path's start wasn't searched for in DFT.", "clusters": "A value “on a cluster” is the slab's in ωB97M-V, plus the named method's less ωB97M-V's on H5Cl2O3Sb, which is cut from each structure around the reacting atoms, with H on its 1 cut bonds. A gas is its own cluster. Those runs are our DFT code's, all-electron and scalar-relativistic, with the functionals in x2c-TZVPPall with added diffuse functions, and with no counterpoise correction. CCSD(T) is on restricted Hartree–Fock orbitals, with a frozen core and frozen natural orbitals, in x2c-TZVPPall, and MP2 adds the step to x2c-QZVPPall with diffuse functions, without extrapolating. Whatever the cluster leaves out, such as most of a molecule's binding by dispersion, stays the hybrid's. As a test of the cut, the change from r²SCAN+rVV10 to ωB97M-V in the barrier differs by 0.04 eV between cluster and slab, or 7% of that value.", "zero_point_terms": "They are harmonic, from the vibrations of 10 atoms at and around the reacting bonds, with all the others held. Each is for r²SCAN+rVV10's own states, and needn't suit a method whose value is between others.", "warnings": "The optimiser's points go through the program's interface for dynamics, which can warn of a trajectory's energy whenever the search jumps to an unrelated structure. A real change of electronic state at a given structure shows against its single point, and is then listed as a doubt."}, "known_errors": ["This sort of step missed our check against measurements. Against 4 measured apparent activation energies, of silanes with silica's OH and of water with Al–CH₃, with zero-point terms added, r²SCAN+rVV10 was off by 0.27 eV on average (31% of their mean size), and too low in 2. On the same structures the error was 0.26 eV (30%) in HSE06-D3(BJ), 0.28 eV (33%) in rev-vdW-DF2, 0.48 eV (56%) in RPBE. Of 5 differences over 0.3 eV between those cases, r²SCAN+rVV10 had the right sign in 3, and was off by 0.45 eV (55%) on average. One reference was measured in supercritical CO₂, and one is our slope through two measured rates. No barrier of a metal precursor, or on a nitride, was checked. As a rough test of energies, one molecule's ligand exchanges in r²SCAN+rVV10 released this share of a whole cycle's measured heat, which includes the film's condensation: 72% for Al₂O₃.", "In 97 random steps of this kind, searched with one potential, a second search with twice the tries found a path more than 0.1 eV lower, or one with no barrier, in 16, where barriers averaged 0.9 eV. Three slower ones hadn't ended, and neither search can find a mechanism that wasn't among its routes.", "On our structures, mostly of non-metals, VASP's single points repeated 133 of r²SCAN+rVV10's barriers to 0.008 eV on average (1% of their mean size), and 159 reaction energies to 0.012 eV (1%). A finer k-mesh moved such values by under 0.01 eV on average (under 1%), and by 0.17 eV at most.", "Energies are electronic ones, extrapolated to no smearing, with no zero-point, thermal or entropy terms and no spin–orbit coupling. They hold for this slab and coverage, and the slab's size wasn't varied for this case."], "doubts": ["Some of these results are doubtful; see the notes after them."], "reacting_bonds": {"site_and_mechanism": "at the grafted Sb, with H₂O passing the proton on", "bonds_to_form": ["H116–O118", "H119–Cl114", "Sb112–O115"], "bonds_to_break": ["O118–H119", "O115–H116"], "bonds_free_to_break_or_stay": ["Sb112–Cl114"]}, "outcome": "Two saddles were found on the path. The path's largest rise is from the adsorbed complex to the products apart.", "values": [{"quantity": "barrier", "definition": "The energy of saddle 1 less that of the adsorbed complex. It's the path's largest rise from a minimum to a later saddle. The path itself starts 0.30 eV above the latter, and no barrier between those two was calculated.", "eV": {"r²SCAN+rVV10": 0.64, "CCSD(T) on a cluster": 0.84, "HSE06-D3(BJ)": 0.71, "rev-vdW-DF2": 0.64, "RPBE": 0.76, "ωB97M-V": 0.73}, "agreement": "The slab's 4 methods with dispersion span 0.09 eV, or 14% of r²SCAN+rVV10's value.", "zero_point_term_to_add_eV": {"r²SCAN+rVV10": -0.07}}, {"quantity": "saddle's energy from the gas", "definition": "The energy of saddle 1 less that of the reactants apart. It's negative where the saddle lies below the gas's level.", "eV": {"r²SCAN+rVV10": -0.67, "CCSD(T) on a cluster": -0.3, "HSE06-D3(BJ)": -0.54, "rev-vdW-DF2": -0.58, "RPBE": 0.11, "ωB97M-V": -0.43}, "agreement": "The slab's 4 methods with dispersion agree on the sign, and span 0.24 eV, or 36% of r²SCAN+rVV10's value. RPBE, without dispersion, has the opposite sign to r²SCAN+rVV10.", "zero_point_term_to_add_eV": {"r²SCAN+rVV10": 0.15}}, {"quantity": "reverse barrier", "definition": "The energy of saddle 1 less that of intermediate 1. It's the largest such rise on the way back from the path's end.", "eV": {"r²SCAN+rVV10": 0.46, "CCSD(T) on a cluster": 0.48, "HSE06-D3(BJ)": 0.47, "rev-vdW-DF2": 0.45, "RPBE": 0.38, "ωB97M-V": 0.45}, "agreement": "The slab's 4 methods with dispersion span 0.02 eV, or 4% of r²SCAN+rVV10's value.", "zero_point_term_to_add_eV": {"r²SCAN+rVV10": -0.03}}, {"quantity": "largest rise", "definition": "Each method's own largest rise from one state to a later one, between the reactants and the products, among the states that it calculated. In r²SCAN+rVV10 it's from the adsorbed complex to the products apart.", "eV": {"r²SCAN+rVV10": 1.85, "CCSD(T) on a cluster": 1.68, "HSE06-D3(BJ)": 1.88, "rev-vdW-DF2": 1.77, "RPBE": 1.16, "ωB97M-V": 1.7}, "agreement": "The slab's 4 methods with dispersion span 0.18 eV, or 10% of r²SCAN+rVV10's value.", "zero_point_term_to_add_eV": {"r²SCAN+rVV10": -0.28}}, {"quantity": "adsorption energy", "definition": "The energy of the adsorbed complex less that of the reactants apart. It's negative where the gas binds, before it reacts. Only places near the reacting sites were searched.", "eV": {"r²SCAN+rVV10": -1.31, "CCSD(T) on a cluster": -1.15, "HSE06-D3(BJ)": -1.25, "rev-vdW-DF2": -1.21, "RPBE": -0.65, "ωB97M-V": -1.16}, "agreement": "The slab's 4 methods with dispersion agree on the sign, and span 0.15 eV, or 11% of r²SCAN+rVV10's value. RPBE, without dispersion, has the same sign as r²SCAN+rVV10.", "zero_point_term_to_add_eV": {"r²SCAN+rVV10": 0.22}}, {"quantity": "reaction energy", "definition": "The energy of the products apart less that of the reactants apart. It's negative where the step releases energy. The surface after was relaxed from this path's end, and may not be in its lowest form.", "eV": {"r²SCAN+rVV10": 0.55, "CCSD(T) on a cluster": 0.53, "HSE06-D3(BJ)": 0.63, "rev-vdW-DF2": 0.55, "RPBE": 0.52, "ωB97M-V": 0.54}, "agreement": "The slab's 4 methods with dispersion agree on the sign, and span 0.09 eV, or 16% of r²SCAN+rVV10's value. RPBE, without dispersion, has the same sign as r²SCAN+rVV10.", "zero_point_term_to_add_eV": {"r²SCAN+rVV10": -0.06}}, {"quantity": "reaction energy to the lowest product found", "definition": "The same equation's energy, to the lowest product of a separate search over sites and conformers, which a learned potential proposed and DFT relaxed. No path to that product was calculated. This case's series take this value. Its route or site, before it relaxed: at the grafted Sb, with H₂O passing the proton on. In it Sb112 is bonded to O98, O115 and Cl114; O115 is bonded to H117 and Sb112.", "eV": {"r²SCAN+rVV10": 0.31, "HSE06-D3(BJ)": 0.41, "rev-vdW-DF2": 0.32, "RPBE": 0.34, "ωB97M-V": 0.34}, "agreement": "The slab's 4 methods with dispersion agree on the sign, and span 0.10 eV, or 32% of r²SCAN+rVV10's value. RPBE, without dispersion, has the same sign as r²SCAN+rVV10."}, {"quantity": "reaction energy before anything leaves", "definition": "The energy of the path's end less that of the reactants apart.", "eV": {"r²SCAN+rVV10": -0.75, "CCSD(T) on a cluster": -0.56, "HSE06-D3(BJ)": -0.64, "rev-vdW-DF2": -0.7, "RPBE": -0.09, "ωB97M-V": -0.57}, "agreement": "The slab's 4 methods with dispersion agree on the sign, and span 0.18 eV, or 24% of r²SCAN+rVV10's value. RPBE, without dispersion, has the same sign as r²SCAN+rVV10.", "zero_point_term_to_add_eV": {"r²SCAN+rVV10": 0.12}}, {"quantity": "desorption energy of what leaves", "definition": "The energy of the products apart less that of the path's end. It includes the surface's relaxation afterwards, and no barrier to it was searched for.", "eV": {"r²SCAN+rVV10": 1.3, "CCSD(T) on a cluster": 1.09, "HSE06-D3(BJ)": 1.27, "rev-vdW-DF2": 1.25, "RPBE": 0.61, "ωB97M-V": 1.11}, "agreement": "The slab's 4 methods with dispersion agree on the sign, and span 0.19 eV, or 15% of r²SCAN+rVV10's value. RPBE, without dispersion, has the same sign as r²SCAN+rVV10.", "zero_point_term_to_add_eV": {"r²SCAN+rVV10": -0.18}}], "rate_constants": {"about": "log₁₀ of rates in s⁻¹ over one saddle at one site, by harmonic transition-state theory. Each takes its method's energies, and r²SCAN+rVV10's quantum vibrations of the atoms that the zero-point terms cover, with those under 50 cm⁻¹ raised to that. The spread is that of the methods with dispersion. It isn't the whole error, since tunnelling, other paths, anharmonic motion and the other atoms' entropy are left out. None is given where a barrier is too low for the theory, or from a molecule that the method binds by under 3kT. They haven't been checked against measurements, and aren't rates of growth or etching.", "tables": [{"of": "From the adsorbed complex over saddle 1. The molecule can desorb instead, so this doesn't rank gases by how readily they react. The products lie above this saddle, so the whole step can be far slower.", "rates": [{"celsius": 100, "log10_per_second": {"r²SCAN+rVV10": 4.1, "CCSD(T) on a cluster": 1.4, "HSE06-D3(BJ)": 3.2, "rev-vdW-DF2": 4.2, "RPBE": 2.5, "ωB97M-V": 2.9}, "spread_in_decades": 2.8}, {"celsius": 200, "log10_per_second": {"r²SCAN+rVV10": 5.7, "CCSD(T) on a cluster": 3.5, "HSE06-D3(BJ)": 4.9, "rev-vdW-DF2": 5.7, "RPBE": 4.4, "ωB97M-V": 4.7}, "spread_in_decades": 2.2}, {"celsius": 300, "log10_per_second": {"r²SCAN+rVV10": 6.7, "CCSD(T) on a cluster": 4.9, "HSE06-D3(BJ)": 6.1, "rev-vdW-DF2": 6.7, "RPBE": 5.6, "ωB97M-V": 5.9}, "spread_in_decades": 1.8}, {"celsius": 400, "log10_per_second": {"r²SCAN+rVV10": 7.4, "CCSD(T) on a cluster": 5.9, "HSE06-D3(BJ)": 6.9, "rev-vdW-DF2": 7.4, "RPBE": 6.5, "ωB97M-V": 6.7}, "spread_in_decades": 1.5}]}, {"of": "Backwards from intermediate 1 over saddle 1. The molecule can desorb instead, so this doesn't rank gases by how readily they react.", "rates": [{"celsius": 100, "log10_per_second": {"r²SCAN+rVV10": 6.7, "CCSD(T) on a cluster": 6.5, "HSE06-D3(BJ)": 6.7, "rev-vdW-DF2": 7.0, "RPBE": 7.8, "ωB97M-V": 6.9}, "spread_in_decades": 0.5}, {"celsius": 200, "log10_per_second": {"r²SCAN+rVV10": 8.0, "CCSD(T) on a cluster": 7.8, "HSE06-D3(BJ)": 8.0, "rev-vdW-DF2": 8.2, "RPBE": 8.9, "ωB97M-V": 8.2}, "spread_in_decades": 0.4}, {"celsius": 300, "log10_per_second": {"r²SCAN+rVV10": 8.9, "CCSD(T) on a cluster": 8.7, "HSE06-D3(BJ)": 8.9, "rev-vdW-DF2": 9.0, "RPBE": 9.6, "ωB97M-V": 9.0}, "spread_in_decades": 0.3}, {"celsius": 400, "log10_per_second": {"r²SCAN+rVV10": 9.5, "CCSD(T) on a cluster": 9.4, "HSE06-D3(BJ)": 9.5, "rev-vdW-DF2": 9.6, "RPBE": 10.1, "ωB97M-V": 9.6}, "spread_in_decades": 0.2}]}]}, "states": {"about": "All of these are r²SCAN+rVV10's, unless a key names another method. An atom's number is its place in the cell, and a bonded neighbour is any atom within about 1.3 times the sum of the covalent radii, which at a saddle can be a mere contact. Energies count from the surface before the step, with any arriving gas far away. An imaginary wavenumber is from DFT's curvature along a direction that the optimiser's model gave, so its size is a lower limit. Stiff vibrations are the harmonic ones above 1300 cm⁻¹, of the atoms around the reacting bonds alone. A slab's gap and edges are those of the whole thin slab at its k-points, surface states and underside included, so they aren't the material's own. Where a molecule has no bound empty level, its LUMO is a state of its box. The dipole is the whole cell's, and is positive where its positive end is on top.", "in_order": [{"state": "the surface before the step", "is": "a minimum", "lengths_Å": {"Sb112–Cl114": 2.41}, "bonded_neighbours_Å": {"Sb112": "O98 1.93, Cl113 2.36, Cl114 2.41", "Cl114": "Sb112 2.41"}, "bader_charges_e": {"Sb112": 1.85, "Cl114": -0.6}, "gap_eV": {"r²SCAN+rVV10": 5.23, "HSE06-D3(BJ)": 5.95}, "band_edges_from_the_vacuum_eV": {"r²SCAN+rVV10": {"highest_filled": -7.59, "lowest_empty": -2.35}, "HSE06-D3(BJ)": {"highest_filled": -8.07, "lowest_empty": -2.12}}, "dipole_e_Å": -0.2}, {"state": "the first arriving gas", "is": "a molecule of H₂O", "lengths_Å": {"O115–H116": 0.96}, "stiff_vibrations_per_cm": [1642, 3811, 3913], "bonded_neighbours_Å": {"O115": "H116 0.96, H117 0.96", "H116": "O115 0.96"}, "bader_charges_e": {"O115": -1.13, "H116": 0.57}, "homo_lumo_gap_eV": {"r²SCAN+rVV10": 7.22, "HSE06-D3(BJ)": 7.97}}, {"state": "the second arriving gas", "is": "a molecule of H₂O", "lengths_Å": {"O118–H119": 0.96}, "stiff_vibrations_per_cm": [1642, 3811, 3913], "bonded_neighbours_Å": {"O118": "H119 0.96, H120 0.96", "H119": "O118 0.96"}, "bader_charges_e": {"O118": -1.13, "H119": 0.57}, "homo_lumo_gap_eV": {"r²SCAN+rVV10": 7.22, "HSE06-D3(BJ)": 7.97}}, {"state": "the adsorbed complex", "is": "a minimum off the path, the lowest that was found with the gas whole, which may lie at another site", "energy_eV": -1.31, "lengths_Å": {"H116–O118": 1.73, "O118–H119": 0.97, "O115–H116": 0.99, "O115–H102": 1.71, "O115–H101": 1.72}, "stiff_vibrations_per_cm": [1654, 1661, 3282, 3639, 3704, 3788], "bonded_neighbours_Å": {"H101": "O97 0.98", "H102": "O105 0.98", "O115": "H117 0.97, H116 0.99", "H116": "O115 0.99", "O118": "H119 0.97, H120 0.97", "H119": "O118 0.97"}, "bader_charges_e": {"H101": 0.65, "H102": 0.67, "O115": -1.25, "H116": 0.64, "O118": -1.18, "H119": 0.59, "sum over the atoms from the gas": 0.03}, "gap_eV": {"r²SCAN+rVV10": 5.31, "HSE06-D3(BJ)": 6.04}, "dipole_e_Å": -0.14}, {"state": "the path's start", "is": "a minimum", "energy_eV": -1.01, "lengths_Å": {"H116–O118": 1.4, "H119–Cl114": 2.27, "Sb112–O115": 2.12, "O118–H119": 0.97, "O115–H116": 1.07, "Sb112–Cl114": 2.74}}, {"state": "saddle 1", "is": "a saddle", "energy_eV": -0.67, "lengths_Å": {"H116–O118": 1.32, "H119–Cl114": 2.0, "Sb112–O115": 2.12, "O118–H119": 1.0, "O115–H116": 1.11, "Sb112–Cl114": 4.01}, "angles_deg": {"H119–O118–H116": 98, "O115–H116–O118": 173, "O118–H119–Cl114": 159, "Sb112–Cl114–H119": 74, "H116–O115–Sb112": 121, "Cl114–Sb112–O115": 62}, "imaginary_wavenumber_per_cm": 39, "stiff_vibrations_per_cm": [1309, 1475, 1605, 1697, 3111, 3748, 3768], "bonded_neighbours_Å": {"Sb112": "O98 1.92, O115 2.12, Cl113 2.38", "Cl114": "none", "O115": "H117 0.97, H116 1.11, Sb112 2.12", "H116": "O115 1.11", "O118": "H120 0.97, H119 1.00", "H119": "O118 1.00"}, "bader_charges_e": {"Sb112": 1.98, "Cl114": -0.74, "O115": -1.23, "H116": 0.66, "O118": -1.19, "H119": 0.62}, "gap_eV": {"r²SCAN+rVV10": 4.43, "HSE06-D3(BJ)": 5.28}, "dipole_e_Å": -0.1}, {"state": "intermediate 1", "is": "a minimum", "energy_eV": -1.13, "lengths_Å": {"H116–O118": 1.07, "H119–Cl114": 1.92, "Sb112–O115": 2.04, "O118–H119": 1.02, "O115–H116": 1.38, "Sb112–Cl114": 5.17}, "stiff_vibrations_per_cm": [1398, 1630, 1722, 1968, 2794, 3228, 3770], "bonded_neighbours_Å": {"Sb112": "O98 1.94, O115 2.04, Cl113 2.38", "Cl114": "none", "O115": "H117 0.97, Sb112 2.04", "H116": "O118 1.07", "O118": "H120 1.00, H119 1.02, H116 1.07", "H119": "O118 1.02"}, "bader_charges_e": {"Sb112": 1.96, "Cl114": -0.73, "O115": -1.24, "H116": 0.67, "O118": -1.22, "H119": 0.63}, "gap_eV": {"r²SCAN+rVV10": 5.47, "HSE06-D3(BJ)": 6.32}, "dipole_e_Å": -0.1}, {"state": "saddle 2", "is": "a saddle", "energy_eV": -0.72, "lengths_Å": {"H116–O118": 0.99, "H119–Cl114": 1.39, "Sb112–O115": 1.99, "O118–H119": 1.43, "O115–H116": 1.63, "Sb112–Cl114": 5.82}, "angles_deg": {"H119–O118–H116": 130, "O115–H116–O118": 171, "O118–H119–Cl114": 173, "Sb112–Cl114–H119": 41, "H116–O115–Sb112": 127, "Cl114–Sb112–O115": 54}, "imaginary_wavenumber_per_cm": 143, "stiff_vibrations_per_cm": [1484, 1738, 3156, 3526, 3796], "bonded_neighbours_Å": {"Sb112": "O98 1.95, O115 1.99, Cl113 2.37", "Cl114": "H119 1.39", "O115": "H117 0.96, Sb112 1.99", "H116": "O118 0.99", "O118": "H120 0.98, H116 0.99", "H119": "Cl114 1.39"}, "bader_charges_e": {"Sb112": 1.95, "Cl114": -0.53, "O115": -1.24, "H116": 0.66, "O118": -1.25, "H119": 0.48}, "gap_eV": {"r²SCAN+rVV10": 5.73, "HSE06-D3(BJ)": 6.51}, "dipole_e_Å": -0.26}, {"state": "the path's end", "is": "a minimum", "energy_eV": -0.75, "lengths_Å": {"H116–O118": 0.99, "H119–Cl114": 1.35, "Sb112–O115": 2.0, "O118–H119": 1.58, "O115–H116": 1.66, "Sb112–Cl114": 6.18}, "stiff_vibrations_per_cm": [1628, 2111, 3222, 3511, 3797], "bonded_neighbours_Å": {"Sb112": "O98 1.95, O115 2.00, Cl113 2.38", "Cl114": "H119 1.35", "O115": "H117 0.96, Sb112 2.00", "H116": "O118 0.99", "O118": "H120 0.98, H116 0.99", "H119": "Cl114 1.35"}, "bader_charges_e": {"Sb112": 1.95, "Cl114": -0.47, "O115": -1.24, "H116": 0.66, "O118": -1.25, "H119": 0.45}, "gap_eV": {"r²SCAN+rVV10": 5.73, "HSE06-D3(BJ)": 6.5}, "dipole_e_Å": -0.2}, {"state": "the surface after the step", "is": "a minimum", "lengths_Å": {"Sb112–O115": 1.96}, "stiff_vibrations_per_cm": [3805], "bonded_neighbours_Å": {"Sb112": "O98 1.95, O115 1.96, Cl113 2.38", "O115": "H117 0.96, Sb112 1.96"}, "bader_charges_e": {"Sb112": 1.93, "O115": -1.21}, "gap_eV": {"r²SCAN+rVV10": 5.62, "HSE06-D3(BJ)": 6.37}, "band_edges_from_the_vacuum_eV": {"r²SCAN+rVV10": {"highest_filled": -7.35, "lowest_empty": -1.74}, "HSE06-D3(BJ)": {"highest_filled": -7.88, "lowest_empty": -1.51}}, "dipole_e_Å": -0.1}, {"state": "the first leaving gas", "is": "a molecule of HCl", "lengths_Å": {"H119–Cl114": 1.28}, "stiff_vibrations_per_cm": [2972], "bonded_neighbours_Å": {"Cl114": "H119 1.28", "H119": "Cl114 1.28"}, "bader_charges_e": {"Cl114": -0.29, "H119": 0.29}, "homo_lumo_gap_eV": {"r²SCAN+rVV10": 7.77, "HSE06-D3(BJ)": 8.29}}, {"state": "the second leaving gas", "is": "a molecule of H₂O", "lengths_Å": {"H116–O118": 0.96}, "stiff_vibrations_per_cm": [1642, 3810, 3913], "bonded_neighbours_Å": {"H116": "O118 0.96", "O118": "H120 0.96, H116 0.96"}, "bader_charges_e": {"H116": 0.57, "O118": -1.14}, "homo_lumo_gap_eV": {"r²SCAN+rVV10": 7.22, "HSE06-D3(BJ)": 7.97}}]}, "structures": {"about": "Positions in Å of the reacting groups and the atoms that hold them, with the vacuum along +z. The slab is periodic in its plane, so two bonded atoms may be printed a cell apart. The minima and saddles are r²SCAN+rVV10's.", "the path's start": "O98 1.20 11.28 13.82; Sb112 1.70 11.47 15.66; Cl113 2.96 9.37 15.72; Cl114 -0.55 13.01 15.94; O115 0.22 10.10 16.32; H116 -0.78 10.16 15.96; H117 0.59 9.21 16.22; O118 -2.11 10.40 15.59; H119 -2.09 11.37 15.62; H120 -2.35 10.17 14.68", "saddle 1": "O98 1.30 11.25 13.83; Sb112 2.19 11.82 15.43; Cl113 3.07 9.69 16.04; Cl114 -0.83 14.36 16.15; O115 0.49 11.10 16.49; H116 -0.54 11.27 16.10; H117 0.62 10.17 16.69; O118 -1.77 11.58 15.75; H119 -1.69 12.58 15.83; H120 -2.00 11.39 14.83", "saddle 2": "O98 1.29 11.32 13.84; Sb112 2.24 12.14 15.33; Cl113 2.64 10.05 16.38; Cl114 -0.43 17.24 16.21; O115 0.56 12.41 16.36; H116 -0.45 13.69 16.27; H117 0.22 11.58 16.72; O118 -1.01 14.49 16.07; H119 -0.72 15.88 16.23; H120 -1.59 14.28 15.31", "the path's end": "O98 1.28 11.33 13.84; Sb112 2.24 12.13 15.34; Cl113 2.64 10.01 16.35; Cl114 -0.83 17.35 16.62; O115 0.56 12.37 16.39; H116 -0.44 13.69 16.22; H117 0.22 11.53 16.71; O118 -0.82 14.54 15.86; H119 -0.85 16.02 16.39; H120 -1.53 14.31 15.23"}, "notes_on_the_results": {"doubts": ["At saddle 1 none of the step's own bonds is clearly forming or breaking: each is either well beyond a bond's length or little changed by the unstable mode, in which Cl114 moves most. So it's either a very loose saddle or that of another motion on the way, such as a group's turning. Values that rest on it are this path's, and a better path may lie lower."]}, "run_times": ["search for the lowest product with the learned potential PET-MAD and D3(BJ), 2 runs (116 to 120 atoms): 413 to 618 s each on 16 vCPUs (AMD EPYC).", "first guesses at the step's saddles with the learned potential PET-MAD and D3(BJ), 2 runs (116 to 120 atoms): 324 to 417 s each on 16 vCPUs (AMD EPYC, Intel Xeon).", "relaxations with a learned potential, and not DFT, 3 runs (114 to 120 atoms): 39 to 42 s each on one shared H100.", "checks of the proposed structures with the learned potential PET-MAD and D3(BJ), 3 runs (116 to 120 atoms): 36 to 426 s each on 8 vCPUs (AMD EPYC).", "r²SCAN+rVV10 relaxation in our DFT code, with the learned potential PET-MAD choosing the steps, 15 runs (112 to 120 atoms): 32 to 157 s each on 16 vCPUs (AMD EPYC, Intel Xeon).", "r²SCAN+rVV10 single point in our DFT code, with a search for lower electronic states, 20 runs (112 to 120 atoms): 43 to 157 s each on 16 vCPUs (AMD EPYC, Intel Xeon, Intel Xeon 6975P-C, Intel Xeon Platinum 8375C).", "r²SCAN+rVV10 relaxation of a molecule in our DFT code, with the learned potential PET-MAD choosing the steps, 4 runs (2 to 4 atoms): 12 to 45 s each on 8 vCPUs (AMD EPYC, Intel Xeon).", "r²SCAN+rVV10 single point of a molecule in our DFT code, with a search for lower electronic states, 4 runs (2 to 4 atoms): 15 to 26 s each on 8 vCPUs (AMD EPYC, AMD EPYC 9755).", "search for the step's paths with the learned potential PET-MAD and D3(BJ) (120 atoms): 9,725 s on 16 vCPUs (AMD EPYC).", "searches for saddles and their ends with a learned potential, and not DFT, 3 runs (120 atoms): 21 to 377 s each on one shared H100.", "turning groups about their bonds, with no energies: 2 s on 4 vCPUs (Intel Xeon).", "r²SCAN+rVV10 search for saddles and their ends in our DFT code, with the learned potential PET-MAD choosing the steps (120 atoms): 1,596 s on 16 vCPUs (Intel Xeon).", "rev-vdW-DF2 single point in our DFT code, with a search for lower electronic states, 3 runs (114 to 120 atoms): 58 to 146 s each on 16 vCPUs (AMD EPYC 9755, Intel Xeon, Intel Xeon 6975P-C).", "RPBE single point in our DFT code, with a search for lower electronic states, 3 runs (114 to 120 atoms): 24 to 36 s each on 16 vCPUs (AMD EPYC, AMD EPYC 9755, Intel Xeon).", "HSE06-D3(BJ) single point in our DFT code, with a search for lower electronic states, 3 runs (114 to 120 atoms): 14 to 19 s each on one H100.", "ωB97M-V single point in our DFT code, with a search for lower electronic states, 3 runs (114 to 120 atoms): 26 to 31 s each on one H100.", "rev-vdW-DF2 single point of a molecule in our DFT code, with a search for lower electronic states, 3 runs (2 to 3 atoms): 11 to 12 s each on 8 vCPUs (AMD EPYC, AMD EPYC 9755).", "RPBE single point of a molecule in our DFT code, with a search for lower electronic states, 3 runs (2 to 3 atoms): 6 to 7 s each on 8 vCPUs (AMD EPYC).", "HSE06-D3(BJ) single point of a molecule in our DFT code, with a search for lower electronic states, 3 runs (2 to 3 atoms): 12 s each on 8 vCPUs (AMD EPYC, AMD EPYC 9755).", "ωB97M-V single point of a molecule in our DFT code, with a search for lower electronic states, 3 runs (2 to 3 atoms): 34 to 51 s each on 8 vCPUs (AMD EPYC, AMD EPYC 9755).", "rev-vdW-DF2 single points on 5 structures in our DFT code, with a search for lower electronic states (120 atoms): 382 s on 16 vCPUs (Intel Xeon).", "RPBE single points on 5 structures in our DFT code, with a search for lower electronic states (120 atoms): 196 s on 16 vCPUs (AMD EPYC 9755).", "HSE06-D3(BJ) single points on 5 structures in our DFT code, with a search for lower electronic states (120 atoms): 69 s on one H100.", "ωB97M-V single points on 5 structures in our DFT code, with a search for lower electronic states (120 atoms): 139 s on one H100.", "r²SCAN+rVV10 force constants by finite differences in our DFT code, 7 runs (114 to 120 atoms): 190 to 1,685 s each on 16 vCPUs (AMD EPYC, Intel Xeon, Intel Xeon 6975P-C).", "r²SCAN+rVV10 force constants by finite differences in our DFT code, 3 runs (2 to 3 atoms): 30 to 40 s each on 8 vCPUs (AMD EPYC, AMD EPYC 9755).", "single points of a molecule or a capped cluster in HSE06-D3(BJ), ωB97M-V, r²SCAN+rVV10, in a triple-zeta basis, in our DFT code, 10 runs (2 to 11 atoms): 3 to 14 s each on 8 vCPUs (AMD EPYC).", "CCSD(T) of a molecule or a capped cluster in a triple-zeta basis, with MP2 in a quadruple-zeta one, in our DFT code, 5 runs (2 to 6 atoms): 3 to 27 s each on 8 vCPUs (AMD EPYC).", "CCSD(T) of a molecule or a capped cluster in a triple-zeta basis, with MP2 in a quadruple-zeta one, in our DFT code, 5 runs (11 atoms): 27 to 225 s each on 16 vCPUs (Intel Xeon)."]}